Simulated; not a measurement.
{"formula": "Rb3Cu2CoF9", "space_group": "C2", "property": "relaxed structure and formation energy", "method": {"name": "r²SCAN+U (U = 3 eV on Cu and 2.3 eV on Co)", "program": "dft", "known_error": "On oxides, oxysalts and halides of mono- and divalent Cu in our tests, each left out of the fit of its elements' energies, it missed measured formation enthalpies by 0.02 eV per atom on average. Its competing phases and elements may have used any of our builds. Put on one zero, their energies agreed within 0.13 meV per atom in nine of ten, but about one magnetic run in fifty ended in another state."}, "notes": ["A learned potential took the relaxation's first steps, and DFT finished it. No distortion of lower symmetry was looked for, except any that an order of spins or orbitals brings, so the crystal may be unstable against one.", "The hull is built from a list of measured and predicted phases of these elements, in the same method. Most of those were relaxed by a learned potential and then loosely by DFT, which in a few left the potential's cell as it was.", "The energies of the metals with a U, and of O₂, F₂ and Cl₂, each have a shift that is fitted to measured formation enthalpies.", "In our tests on fluorides of Cr and Co, the method favoured the metal's higher valence by about 0.2 eV per metal atom, which bears on the energy above the hull.", "A label such as Rb1 counts that element's sites, in the structure's order.", "The formation energy is relative to bcc Rb, Cu's fitted energy, Co's fitted energy and F₂'s fitted energy.", "Our list of phases has no other structure of this formula, so none was compared.", "Its gap is called direct or indirect in the zone of the magnetic cell, which is twice as large as the crystal's primitive cell and folds its bands.", "In our tests on five chlorides and bromides, the gap in r²SCAN with a U was up to 1.5 eV too narrow. We have tested no fluoride, whose gap may be several eV too narrow.", "r²SCAN+U can choose the wrong magnetic order, or give one to a crystal that really has none.", "Where Cu is beyond divalent, the gap and the moments can be false: r²SCAN with a U gave both to LaCuO₃, whose films are paramagnetic metals (Wang et al., arXiv:2504.07369, 2025).", "With a U, an order of the d orbitals can distort a crystal far more than it really does."], "caution": "Some of these results are doubtful; see the notes after them.", "structure": {"cell": {"a": 9.974, "b": 5.888, "c": 7.148, "beta": 91.78}, "sites": [["Rb", "2a", 0, 0, 0], ["Rb", "4c", 0.168, 0.5137, 0.6689], ["Cu", "4c", 0.1631, 0.505, 0.1708], ["Co", "2b", 0, 0.0193, 0.5], ["F", "2a", 0, 0.4907, 0], ["F", "4c", 0.078, 0.7793, 0.3388], ["F", "4c", 0.0848, 0.2756, 0.33], ["F", "4c", 0.1727, 0.0152, 0.6655], ["F", "4c", 0.2409, 0.7216, 0.0122]], "relaxed_in": "r²SCAN+U (U = 3 eV on Cu and 2.3 eV on Co)", "before_relaxation": {"source": "a calculated one from the Alexandria database", "space_group": "P-3m1", "cell": {"a": 5.901, "c": 7.202}, "sites": [["Rb", "1a", 0, 0, 0], ["Rb", "2d", "1/3", "2/3", 0.3283], ["Cu", "2d", "1/3", "2/3", 0.8364], ["Co", "1b", 0, 0, 0.5], ["F", "3e", 0.5, 0, 0], ["F", "6i", 0.1623, 0.8377, 0.6582]]}}, "values": {"formation_energy_eV_per_atom": -2.484, "energy_above_hull_meV_per_atom": 13, "band_gap_eV": 1.96, "gap_is_direct": true, "least_direct_gap_eV": 1.96, "density_g_per_cm3": 4.86, "volume_Å3_per_atom": 13.99, "magnetic_order": "antiferromagnetic", "kind_of_order_is_decided_in_this_method": true, "net_moment_μB_per_formula_unit": 0.0, "dimensions_of_bonding": 3, "is_polar": true, "nearest_neighbours_Å": {"Cu–F": 1.89, "Co–F": 2.0, "Rb–F": 2.82}, "neighbours": {"Rb1 and Rb2": "12 F at 2.82 to 3.00 Å [RbF₁₂ cuboctahedron]", "Cu": "6 F at 1.89 to 2.34 Å [CuF₆ octahedron, uneven bonds]", "Co": "6 F (2 at 2.00, 2 at 2.06 and 2 at 2.13 Å) [CoF₆ octahedron]", "F1": "2 Cu at 2.01 Å (175° apart) and 4 Rb (1 at 2.89, 2 at 2.95 and 1 at 3.00 Å)", "F2 and F4": "1 Co at 2.00 to 2.06 Å, 1 Cu at 1.98 to 2.20 Å (Co–F–Cu 178°) and 4 Rb at 2.84 to 2.99 Å", "F3": "1 Cu at 1.95 Å, 1 Co at 2.13 Å (Cu–F–Co 179°) and 4 Rb at 2.89 to 2.96 Å", "F5": "2 Cu at 1.89 and 2.34 Å (177° apart) and 4 Rb at 2.82 to 2.97 Å"}, "shortest_distances_of_other_pairs_Å": {"Rb–Cu": 3.52, "Rb–Co": 3.55}, "lowest_mixture_of_other_formulas": [{"formula": "RbCuF3", "space_group": "I4/mcm", "share_of_atoms": 0.667, "formation_energy_eV_per_atom": -2.406, "structure_is_from": "the Materials Project"}, {"formula": "RbCoF3", "space_group": "Pm-3m", "share_of_atoms": 0.333, "formation_energy_eV_per_atom": -2.68, "structure_is_by_analogy": true}], "energy_above_that_mixture_meV_per_atom": 13}, "notes_on_the_results": {"notes": ["The crystal's relaxation began in space group P-3m1 with 15 atoms in the primitive cell, and didn't keep that symmetry.", "Through its 6 F, Cu shares corners with 3 Cu (Cu–F–Cu 175 to 177°) and 3 Co. Through its 6 F, Co shares corners with 6 Cu. That count leaves out Rb.", "Occupations of the d shells' natural orbitals, out of 1 for each spin, with U = 2.3 eV on Co and 3 eV on Cu: Cu, majority 1.00 × 3, 0.99 × 2 and minority 1.00 × 3, 0.99, 0.22; Co, majority 1.00 × 3, 0.99 × 2 and minority 1.00 × 2, 0.09 × 2, 0.03.", "The electrons with a U may settle in several states, and this is the lowest that a search found in this cell. The orbitals with a U have less symmetry than the starting structure, and the atoms were free to follow."]}, "run_times": {"relaxation_and_ground_state": ["The learned potential PET-OMat, first guess at the structure, which DFT may not use (15 atoms): 7 s on 4 vCPUs (AMD EPYC).", "r²SCAN+U single point, 6 runs (15 atoms, 4×4×4 k-mesh, spin-polarised): 38 s to 7.7 min each on 4 vCPUs (Intel Xeon), summing to 19 min.", "r²SCAN+U search for the lowest filling of the orbitals, 3 runs (spin-polarised, light settings): from 67 s (30 atoms, 9 k-points) to 8.7 min (15 atoms, 18 k-points) on 4 vCPUs (Intel Xeon), summing to 15 min.", "r²SCAN+U single point, 16 runs: from 12 s (15 atoms, 36 k-points, light settings) to 74 s (15 atoms, 4×4×4 k-mesh, spin-polarised) on 4 vCPUs (Intel Xeon), summing to 11 min.", "r²SCAN+U single point, 8 runs (spin-polarised): from 10 s (30 atoms, 18 k-points, light settings) to 54 s (30 atoms, 96 k-points) on 16 vCPUs, summing to 3.4 min.", "r²SCAN+U relaxation, 3 runs (spin-polarised): from 35 s (15 atoms, 48 k-points, 7 steps) to 40 s (15 atoms, 100 k-points, 8 steps) on 16 vCPUs (Intel Xeon), summing to 1.9 min.", "r²SCAN+U single point with band energies, 2 runs (30 atoms, 96 k-points, spin-polarised): 74 s (bands at 51 k-points) and 74 s (bands at 24 k-points) on 16 vCPUs (Intel Xeon).", "Together these used 5.1 vCPU-hours."]}}